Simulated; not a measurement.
{"formula": "Sr4Ni3C5", "space_group": "C2/m", "property": "electric field gradients and quadrupole couplings", "method": {"name": "r²SCAN", "program": "our DFT code", "known_error": "In our tests on 74 crystals, 83 quadrupole couplings of various elements lay typically 10% from the measured ones, and within 25% four times in five, though small ones can be far off."}, "notes": ["The gradients are for atoms at rest. Vzz is the tensor's principal value of largest size. A coupling is the size of eQVzz/h, for the isotope's tabulated quadrupole moment Q (Stone, IAEA, INDC(NDS)-0833, 2021). A site's number counts its element's sites in the structure's order."], "caution": "Some of these results are doubtful; see the notes after them.", "structure": {"cell": {"a": 11.38, "b": 3.892, "c": 10.186, "beta": 109.63}, "sites": [["Sr", "4i", 0.0973, 0, 0.396], ["Sr", "4i", 0.2539, 0, 0.8409], ["Ni", "2a", 0, 0, 0], ["Ni", "4i", 0.4621, 0, 0.1589], ["C", "2b", 0, 0.5, 0], ["C", "4i", 0.3377, 0, 0.3855], ["C", "4i", 0.4027, 0, 0.303]], "relaxed_in": "r²SCAN", "starting_structure": "a calculated one, made by putting other elements into a structure from the Materials Project or the Crystallography Open Database and relaxing it with the learned potential PET-OMat"}, "values": {"sites": {"Sr1": {"Vzz_1e21_V_per_m2": 6.56, "asymmetry": 0.67, "isotope": "87Sr", "quadrupole_coupling_size_MHz": 48.4, "highest_NQR_line_MHz": 7.76}, "Sr2": {"Vzz_1e21_V_per_m2": -10.8, "asymmetry": 0.43, "isotope": "87Sr", "quadrupole_coupling_size_MHz": 79.5, "highest_NQR_line_MHz": 13.0}, "Ni1": {"Vzz_1e21_V_per_m2": -3.39, "asymmetry": 0.9, "Vzz_axis": "along b (towards a neighbouring C)", "isotope": "61Ni", "quadrupole_coupling_size_MHz": 13.3, "highest_NQR_line_MHz": 7.47}, "Ni2": {"Vzz_1e21_V_per_m2": 7.85, "asymmetry": 0.33, "Vzz_axis": "at 86° to its shortest bond (to C)", "isotope": "61Ni", "quadrupole_coupling_size_MHz": 30.7, "highest_NQR_line_MHz": 15.6}, "C1": {"Vzz_1e21_V_per_m2": 3.24, "asymmetry": 0.19}, "C2": {"Vzz_1e21_V_per_m2": -4.55, "asymmetry": 0.06}, "C3": {"Vzz_1e21_V_per_m2": -5.4, "asymmetry": 0.01}}}, "ground_state": {"method": "r²SCAN", "program": "our DFT code", "energy_above_hull_meV_per_atom": 0, "magnetic_order": "none"}, "notes_on_the_results": {"notes": ["By Löwdin's projections, Ni1's d orbitals hold 8.77 electrons, and dxy + dx²−y² − (dxz + dyz)/2 − dz² is +0.37, with z along the axis of Vzz; Ni2's d orbitals hold 8.76 electrons, and dxy + dx²−y² − (dxz + dyz)/2 − dz² is −0.18, with z along the axis of Vzz. These counts move charge from anions to cations, so they compare only between sites with like neighbours, and to about 0.03 electron. A positive imbalance makes Vzz more positive, but uneven p orbitals, which aren't counted, often outweigh it.", "The gradient at Ni1 and Ni2 is less sure than the known error says. In our repeats of gradients over 0.3 × 10²¹ V/m² that passed our other checks, our DFT code's and VASP's sizes differed by over a quarter at 17 of 48 sites of Ni and 12 of 44 of Ir, against 4% of all others.", "At Sr1, Sr2, C1, C2 and C3, a coarser mesh of k-points may change the gradient by up to a quarter, or by 0.04 × 10²¹ V/m² where it is small.", "Where the asymmetry is near 1, Vzz's sign and axis say little."]}, "run_times": {"this_property": ["Our DFT code, r²SCAN single point with electric field gradients, 2 runs (12 atoms): 16 s (432 k-points) and 32 s (960 k-points) on 16 vCPUs (AMD EPYC).", "Our DFT code, r²SCAN single point (12 atoms, 432 k-points): 16 s on 16 vCPUs (AMD EPYC).", "Together these used 17 vCPU-minutes."]}}